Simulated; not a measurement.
{"formula": "MgGa2SnAs4", "space_group": "I-42m", "property": "infrared spectrum", "method": {"name": "r²SCAN+rVV10, from the harmonic vibrations at Γ and the Born charges, with the response to a field in r²SCAN", "program": "dft", "known_error": "In our tests of r²SCAN on 200 measured infrared and Raman lines of 41 crystals, half of the frequencies were within 1.6% and nine in ten within 7%, soft ones worst, but no intensity was compared with a measurement."}, "notes": ["By symmetry, the optical modes are 2A1 + 2B1, seen in Raman spectra alone; 4B2 + 6E, seen in both Raman and infrared spectra; and A2, seen in neither.", "Only a few kinds of bond are examined in naming a mode's motion, so it may also stretch others.", "The lines are at their harmonic, transverse frequencies. Stability away from Γ wasn't calculated. Intensities are areas, averaged over directions and for a mole of the formula as it's written. A relative one has the largest as 100, and is null where symmetry forbids the line. Brackets give the direction of the field that is absorbed. Only the main shares of the kinetic energy are given.", "The values leave out spin–orbit coupling.", "The remaining notes are on the crystal's structure and ground state.", "With spin–orbit coupling a gap in r²SCAN+rVV10 is usually too narrow, so it needn't be nearer the real one than the gap without."], "caution": "The crystal's structure or ground state is in some doubt; see the notes after the results.", "values": {"infrared_active_lines": 10, "strongest_line_cm-1": 241, "its_intensity_km_per_mol": 708, "total_intensity_km_per_mol": 1750, "highest_polar_longitudinal_frequency_cm-1": 339, "lines": [{"frequency_cm-1": 70, "symmetry": "E (⊥ c)", "relative_intensity": 0, "raman_active": true, "kinetic_energy": "As 45%, Ga 28%, Sn 23%"}, {"frequency_cm-1": 90, "symmetry": "B1", "relative_intensity": null, "raman_active": true, "kinetic_energy": "Ga 67%, As 33%"}, {"frequency_cm-1": 99, "symmetry": "B2 (∥ c)", "relative_intensity": 2, "raman_active": true, "kinetic_energy": "As 49%, Sn 35%, Mg 16%"}, {"frequency_cm-1": 103, "symmetry": "E (⊥ c)", "relative_intensity": 0, "raman_active": true, "kinetic_energy": "As 53%, Ga 25%"}, {"frequency_cm-1": 185, "symmetry": "A2", "relative_intensity": null, "raman_active": false, "kinetic_energy": "As 100%", "motion": "stretches Ga–As"}, {"frequency_cm-1": 187, "symmetry": "A1", "relative_intensity": null, "raman_active": true, "kinetic_energy": "As 100%"}, {"frequency_cm-1": 201, "symmetry": "E (⊥ c)", "relative_intensity": 0, "raman_active": true, "kinetic_energy": "Ga 59%, Sn 21%", "motion": "stretches Ga–As"}, {"frequency_cm-1": 206, "symmetry": "A1", "relative_intensity": null, "raman_active": true, "kinetic_energy": "As 100%"}, {"frequency_cm-1": 220, "symmetry": "B2 (∥ c)", "relative_intensity": 0, "raman_active": true, "kinetic_energy": "Sn 38%, Ga 30%, As 28%"}, {"frequency_cm-1": 232, "symmetry": "E (⊥ c)", "relative_intensity": 4, "raman_active": true, "kinetic_energy": "As 62%, Sn 22%, Ga 16%"}, {"frequency_cm-1": 240, "symmetry": "B1", "relative_intensity": null, "raman_active": true, "kinetic_energy": "As 67%, Ga 33%", "motion": "stretches Ga–As"}, {"frequency_cm-1": 241, "symmetry": "E (⊥ c)", "relative_intensity": 100, "raman_active": true, "kinetic_energy": "As 50%, Ga 47%", "motion": "stretches Ga–As"}, {"frequency_cm-1": 247, "symmetry": "B2 (∥ c)", "relative_intensity": 44, "raman_active": true, "kinetic_energy": "As 48%, Ga 45%", "motion": "stretches Ga–As"}, {"frequency_cm-1": 304, "symmetry": "E (⊥ c)", "relative_intensity": 64, "raman_active": true, "kinetic_energy": "Mg 74%, As 25%", "motion": "stretches Mg–As"}, {"frequency_cm-1": 330, "symmetry": "B2 (∥ c)", "relative_intensity": 32, "raman_active": true, "kinetic_energy": "Mg 76%, As 24%", "motion": "stretches Mg–As"}]}, "structure": {"cell": {"a": 5.819, "c": 11.735}, "sites": [["Mg", "2a", 0, 0, 0], ["Ga", "4d", 0, 0.5, 0.25], ["Sn", "2b", 0, 0, 0.5], ["As", "8i", 0.2471, 0.2471, 0.1333]], "relaxed_in": "r²SCAN+rVV10", "starting_structure": "a calculated one from the Alexandria database"}, "ground_state": {"method": "r²SCAN+rVV10", "program": "dft", "energy_above_hull_meV_per_atom": 24, "magnetic_order": "none"}, "notes_on_the_results": {"notes": ["The Born charges, as means over directions and each element's atoms, are 1.76 for Mg, 2.33 for Ga, 2.33 for Sn and −2.18 for As. A line's dipole needn't follow from the mean Born charges, since their principal values run from −2.52 to −1.76 for As.", "The remaining notes are on the crystal's structure and ground state.", "At its size, the gap in r²SCAN+rVV10 is typically 20 to 40% too narrow, by our tests, and can be under half the real one."]}, "run_times": {"this_property": ["r²SCAN+rVV10 finite-difference Γ-point phonons with their ground state (8 atoms, 147 k-points): 42 s on 16 vCPUs (AMD EPYC).", "r²SCAN DFPT permittivity and Born charges with their ground state (8 atoms, 147 k-points, further k-points of its own for the field's response): 46 s on 16 vCPUs (AMD EPYC).", "Together these used 23 vCPU-minutes."]}}